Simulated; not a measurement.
{"formula": "Ta2NbTe4Se2", "space_group": "P3m1", "property": "plasma frequency and Fermi velocity", "method": {"name": "r²SCAN+rVV10", "program": "The DFT code and BoltzTraP2 26.3.1", "known_error": "In our tests on 28 metals, its plasma frequencies missed the measured ones by 13% in the median and were mostly too high, most of all in the magnets Fe and FeSn, at 1.7 and 2.6 times the measured."}, "notes": ["BoltzTraP2 interpolated the bands from 946 irreducible k-points. The sums over the Fermi surface are at 300 K, without spin–orbit coupling. The plasma frequency is Drude's, unscreened. All electrons are taken to have one mean free path λ, which isn't calculated. Correlations that make electrons heavier are left out.", "These are the figures of the magnetic order that is given, and can change much with that order.", "The remaining notes are on the crystal's structure and ground state.", "r²SCAN+rVV10 can give a metal moments that are too large, or that the real one lacks, and can choose the wrong order."], "caution": "Some of these results are doubtful; see the notes after them.", "values": {"plasma_frequency_eV": 1.68, "rms_fermi_velocity_1e5_m_per_s": 2.48, "resistivity_times_mean_free_path_1e-16_ohm_m2": 48.4, "lowest_plasma_frequency_eV": 0.15, "highest_plasma_frequency_eV": 2.05, "resistivity_times_mean_free_path_along_best_axis_1e-16_ohm_m2": 32.4, "resistivity_times_mean_free_path_along_worst_axis_1e-16_ohm_m2": null}, "structure": {"cell": {"a": 3.609, "c": 21.229}, "sites": [["Ta", "1a", 0, 0, 0], ["Ta", "1b", "1/3", "2/3", 0.3354], ["Nb", "1a", 0, 0, 0.6531], ["Te", "1a", 0, 0, 0.2483], ["Te", "1a", 0, 0, 0.4224], ["Te", "1b", "1/3", "2/3", 0.087], ["Te", "1b", "1/3", "2/3", 0.9129], ["Se", "1b", "1/3", "2/3", 0.5764], ["Se", "1b", "1/3", "2/3", 0.7297]], "relaxed_in": "r²SCAN+rVV10", "starting_structure": "a calculated one from the Alexandria database"}, "ground_state": {"method": "r²SCAN+rVV10", "program": "dft", "energy_above_hull_meV_per_atom": 63, "magnetic_order": "antiferromagnetic", "kind_of_order_is_decided_in_this_method": false}, "notes_on_the_results": {"notes": ["The plasma frequency is 2.05 eV in the ab plane and 0.15 along c, with a root mean square of 1.68. On their own k-mesh, these sums have 0.47 states per eV and atom at the Fermi level.", "The resistivity times λ is 32.4 × 10⁻¹⁶ Ω m² in the ab plane and 4800 along c, with a harmonic mean of 48.4. A product of over 999 isn't given as a value, since it is only rough, and the k-mesh's noise can make it far too low.", "A plasma frequency under 0.2 eV may be mostly the k-mesh's noise.", "The remaining notes are on the crystal's structure and ground state.", "The magnetic order is undecided, since the lowest states are too close to rank with confidence."]}, "run_times": {"this_property": ["r²SCAN+rVV10 single point with band energies, 10 runs (18 atoms, 225 k-points, spin-polarised): from 45 s (bands at 61 k-points) to 6.5 min (bands at 320 k-points) on 16 vCPUs, summing to 31 min.", "BoltzTraP2, band interpolation and Boltzmann transport, 5 runs (18 atoms, 26 bands): from 5 s (27 irreducible k-points) to 12 s (946 irreducible k-points) on 4 vCPUs (AMD EPYC), summing to 36 s.", "Together these used 8.4 vCPU-hours."]}}